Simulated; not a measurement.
{"series": "Ni(CH3CH(CH3)NCHCHNC(CH3)CH3)*, on the clean faces of conductors", "what_changes": "the face", "about": "These values are gathered from the members' own records, and the series may have further members that aren't given here. A pair of members is compared in the methods that have both. The methods disagree on it if two put it in opposite orders, each by more than any stated margin, and it's otherwise too close to tell if one is within that margin. Signs are counted likewise. A percentage is null where the mean size is within the margin. Agreement between methods doesn't show that they're right.", "quantities": [{"quantity": "the energy of Ni(solid) + 8 CH4(g) + 2 NH3(g) → Ni(CH3CH(CH3)NCHCHNC(CH3)CH3)* + 11.5 H2(g), in eV", "methods_and_checks": ["Plane-wave PAW DFT. rev-vdW-DF2 made the structures and vibrations, from starts that learned potentials proposed, and r²SCAN+rVV10, optB88-vdW and RPBE are single points on those structures. optB88-vdW is close kin to rev-vdW-DF2, so their agreement shows little, and RPBE has no dispersion, so it binds large fragments too weakly. A star marks what is adsorbed. Each fragment is alone in its cell on a clean face, where a film that grows is crowded and rough. Energies are electronic, with no zero-point energy unless they say so. Against 9 binding energies of H, O and small molecules on Ru, Rh and Ir, derived from measurements, the mean absolute error was 0.33 eV (29% of the mean size) in rev-vdW-DF2, 0.49 (43%) in r²SCAN+rVV10, 0.33 (29%) in optB88-vdW and 0.29 (25%) in RPBE. In rev-vdW-DF2, all of them were too strong. RPBE's error is mostly that of NH₃ and two alkanes, which it binds too weakly or not at all. In rev-vdW-DF2, 7 differences between them of over 0.2 eV (0.61 on average) were 25% off, and 100% had the right sign. So rev-vdW-DF2 missed our pass mark (0.2 eV and 25%, with differences under 50% off and 85% right in sign). Trends between faces are barely tested. No measured case had a halogen, a precursor or a large ligand, or was on Mo or a compound. In all 26 whole reactions that were checked against tabulated enthalpies (of metal halides, carbonyls and RuO₄), all four methods put the way from the gaseous precursor to the film too far uphill, by a mean 1.6 to 1.9 eV a molecule (47% to 57% of the mean size). Their spread doesn't show this error, and how it's shared among the steps is unknown."], "members": [{"member": "Ni(111)", "rev-vdW-DF2": 6.92, "r²SCAN+rVV10": 7.63, "optB88-vdW": 6.73, "RPBE": 10.5}, {"member": "NiAl(110)", "rev-vdW-DF2": 7.29, "r²SCAN+rVV10": 8.37, "optB88-vdW": 7.01, "RPBE": 10.23}, {"member": "NiSi(010)", "rev-vdW-DF2": 4.97, "r²SCAN+rVV10": 5.67, "optB88-vdW": 4.92, "RPBE": 8.43}, {"member": "NiSi(111)", "rev-vdW-DF2": 5.37, "r²SCAN+rVV10": 6.04, "optB88-vdW": 5.28, "RPBE": 8.88}, {"member": "Ni₂Al₃(10-11)", "rev-vdW-DF2": 5.19, "r²SCAN+rVV10": 6.19, "optB88-vdW": 4.91, "RPBE": 8.4}], "agreement": {"margin": 0.05, "all methods but RPBE": {"on_each_member's_sign": {"agree": 5, "disagree": 0}, "on_each_pair's_order": {"agree": 8, "disagree": 1, "too_close_to_tell": 1}}, "all methods": {"on_each_member's_sign": {"agree": 5, "disagree": 0}, "on_each_pair's_order": {"agree": 7, "disagree": 2, "too_close_to_tell": 1}}, "r²SCAN+rVV10 against rev-vdW-DF2": {"on_each_member's_sign": {"agree": 5, "disagree": 0}, "on_each_pair's_order": {"agree": 9, "disagree": 1}, "mean_difference": 0.832, "mean_absolute_difference_as_percent_of_the_mean_size": 14.0, "mean_absolute_difference_in_changes_between_members_as_percent_of_their_mean_size": 17.6}, "optB88-vdW against rev-vdW-DF2": {"on_each_member's_sign": {"agree": 5, "disagree": 0}, "on_each_pair's_order": {"agree": 9, "disagree": 0, "too_close_to_tell": 1}, "mean_difference": -0.178, "mean_absolute_difference_as_percent_of_the_mean_size": 3.0, "mean_absolute_difference_in_changes_between_members_as_percent_of_their_mean_size": 10.2}, "RPBE against rev-vdW-DF2": {"on_each_member's_sign": {"agree": 5, "disagree": 0}, "on_each_pair's_order": {"agree": 8, "disagree": 1, "too_close_to_tell": 1}, "mean_difference": 3.34, "mean_absolute_difference_as_percent_of_the_mean_size": 56.2, "mean_absolute_difference_in_changes_between_members_as_percent_of_their_mean_size": 24.8}}}]}